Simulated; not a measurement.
{"formula": "La2AgPtO6", "space_group": "C2/m", "property": "band gap", "method": {"name": "HSE06, without phonons or spin–orbit coupling", "program": "dft", "known_error": "We have no test on such magnets, and in our tests on 44 magnetic insulators of 3d metals HSE06 missed the measured gap by 0.7 eV on average."}, "notes": ["Whether the gap is direct is judged in the zone of the magnetic cell, which is twice as large as the crystal's primitive cell and folds its bands.", "HSE06 with spin–orbit coupling isn't set up here for magnets.", "Spin–orbit coupling, which is left out, may change this gap.", "The remaining notes are on the crystal's structure and ground state.", "r²SCAN can choose the wrong magnetic order, or give one to a crystal that really has none."], "values": {"band_gap_eV": 1.37, "gap_type": "indirect", "least_direct_gap_eV": 1.47, "band_gap_with_spin_orbit_eV": null, "sizes_of_the_largest_moments_within_atomic_spheres_μB": {"Ag": 0.44, "O": 0.12}}, "structure": {"cell": {"a": 10.309, "b": 5.497, "c": 5.643, "beta": 119.99}, "sites": [["Ag", "2a", 0, 0, 0], ["La", "4i", 0.2448, 0, 0.7295], ["Pt", "2d", 0, 0.5, 0.5], ["O", "4i", 0.2874, 0, 0.1777], ["O", "8j", 0.0764, 0.255, 0.3354]], "relaxed_in": "r²SCAN", "starting_structure": "a calculated one from the Alexandria database"}, "ground_state": {"method": "r²SCAN", "program": "dft", "energy_above_hull_meV_per_atom": 54, "band_gap_eV": 0.4, "band_gap_with_spin_orbit_eV": 0.35, "magnetic_order": "antiferromagnetic"}, "run_times": {"this_property": ["HSE06 single point with band energies (20 atoms, 32 k-points, bands at 6 k-points, spin-polarised): 50 s on 16 vCPUs (AMD EPYC)."]}}